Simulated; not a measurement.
{"formula": "RaPbI4", "space_group": "C2/m", "property": "relaxed structure and formation energy", "method": {"name": "r²SCAN+rVV10", "program": "dft", "known_error": "On layered crystals in our tests, it missed measured formation enthalpies by 0.08 eV per atom and volumes by 1.9% on average."}, "notes": ["A learned potential took the relaxation's first steps, and DFT finished it. No distortion of lower symmetry was looked for, except any that an order of spins or orbitals brings, so the crystal may be unstable against one.", "The values with spin–orbit coupling rest on a further run, with no atom moved. All the others leave it out. In our tests on four compounds of Pb, formation energies lay 0.12 eV per atom below measured enthalpies on average without the coupling, and 0.03 below with it.", "The hull is built from a list of measured and predicted phases of these elements, in the same method. Most of those were relaxed by a learned potential and then loosely by DFT, which in a few left the potential's cell as it was.", "Without spin–orbit coupling, which lowers free atoms of Tl, Pb, Bi and Po, the cohesive energy is too high.", "A label such as I1 counts that element's sites, in the structure's order.", "The formation energy is relative to bcc Ra, fcc Pb and solid I₂.", "Our list of phases has no other structure of this formula, so none was compared.", "Nearly all the compounds of Ra from which the hull is built are copies of like elements' compounds, so a missing competing phase is likelier than usual.", "Radium has no stable isotope, so this crystal is radioactive.", "Without spin–orbit coupling, the gap in r²SCAN+rVV10 of a halide of Tl or Pb is typically about 10% too narrow.", "With spin–orbit coupling a gap in r²SCAN+rVV10 is usually too narrow, so it needn't be nearer the real one than the gap without."], "structure": {"cell": {"a": 16.335, "b": 4.893, "c": 8.626, "beta": 122.56}, "sites": [["Ra", "2a", 0, 0, 0], ["Pb", "2d", 0, 0.5, 0.5], ["I", "4i", 0.1311, 0, 0.4881], ["I", "4i", 0.3661, 0, 0.0579]], "relaxed_in": "r²SCAN+rVV10", "before_relaxation": {"source": "a guess, made by putting other elements into another crystal's structure, with its cell estimated from like compounds, by learned potentials and a fit to DFT's volumes", "space_group": "C2/m", "cell": {"a": 17.229, "b": 4.855, "c": 8.465, "beta": 119.11}, "sites": [["Ra", "2a", 0, 0, 0], ["Pb", "2d", 0, 0.5, 0.5], ["I", "4i", 0.123, 0, 0.4777], ["I", "4i", 0.3702, 0, 0.0655]]}}, "values": {"formation_energy_eV_per_atom": -1.314, "energy_above_hull_meV_per_atom": 84, "cohesive_energy_eV_per_atom": 3.08, "band_gap_eV": 2.9, "gap_is_direct": false, "least_direct_gap_eV": 3.09, "density_g_per_cm3": 5.38, "volume_Å3_per_atom": 48.42, "magnetic_order": "none", "formation_energy_with_spin_orbit_eV_per_atom": -1.261, "band_gap_with_spin_orbit_eV": 2.34, "least_direct_gap_with_spin_orbit_eV": 2.47, "dimensions_of_bonding": 2, "is_polar": false, "nearest_neighbours_Å": {"Pb–I": 3.22, "Ra–I": 3.49}, "neighbours": {"Ra": "6 I (4 at 3.49 and 2 at 3.55 Å) [RaI₆ octahedron, angles 82 to 98°]", "Pb": "6 I (2 at 3.22 and 4 at 3.29 Å) [PbI₆ octahedron, angles 84 to 96°]", "I1": "2 Pb at 3.29 Å and 1 Ra at 3.55 Å", "I2": "1 Pb at 3.22 Å and 2 Ra at 3.49 Å"}, "lowest_mixture_of_other_formulas": [{"formula": "PbI2", "space_group": "P6_3mc", "share_of_atoms": 0.5, "formation_energy_eV_per_atom": -0.732, "structure_is_from": "the Materials Project"}, {"formula": "RaI2", "space_group": "Pnma", "share_of_atoms": 0.5, "formation_energy_eV_per_atom": -2.064, "structure_is_by_analogy": true}], "energy_above_that_mixture_meV_per_atom": 84}, "notes_on_the_results": {"notes": ["Through its 6 I, Ra shares edges with 2 Ra and 4 Pb. Through its 6 I, Pb shares edges with 4 Ra and 2 Pb.", "The strongest bonds, judged by their lengths, form layers, and the shortest contact between those is I–I at 4.16 Å.", "The relaxed crystal is itself among the listed phases, one built by analogy with a form of BaPbI₄.", "No moments survive from a start with parallel spins.", "The band gap is indirect, from a point near k = (0.02, 0.31, 0.08) to the zone-boundary point k = (1, 0, 0). The least direct gap lies at a point near k = (1.02, 0, −0.17). Here k is in the reciprocal axes of the conventional cell."]}, "run_times": {"relaxation_and_ground_state": ["The learned potential PET-MAD, first guess at the structure, which DFT may not use (6 atoms): 12 s on 4 vCPUs (AMD EPYC).", "r²SCAN+rVV10 single point, 2 runs (6 atoms): 42 s (24 k-points) and 1.9 min (36 k-points, spin-polarised) on 4 vCPUs (Intel Xeon).", "r²SCAN+rVV10 relaxation, 2 runs (6 atoms): 1.7 min (45 k-points, 2 steps) and 4.2 min (36 k-points, 10 steps) on 4 vCPUs (Intel Xeon).", "r²SCAN+rVV10 relaxation (6 atoms, 135 k-points, 2 steps): 34 s on 16 vCPUs (Intel Xeon).", "r²SCAN+rVV10 single point with band energies (6 atoms, 45 k-points, bands at 91 k-points): 16 s on 16 vCPUs (Intel Xeon).", "r²SCAN+rVV10 single point with band energies, 2 runs (6 atoms, 45 k-points): 57 s (bands at 26 k-points) and 58 s (bands at 39 k-points) on 4 vCPUs (Intel Xeon).", "r²SCAN+rVV10+SOC single point with band energies, 2 runs (6 atoms, 24 k-points): 69 s (bands at 11 k-points) and 5.7 min (with a search for the band edges over many further k-points) on 16 vCPUs (Intel Xeon).", "Together these used 2.7 vCPU-hours."]}}